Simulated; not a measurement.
{"formula": "BPO4", "space_group": "I-4", "property": "relaxed structure and ground state", "method": {"name": "PBE", "program": "dft", "in_general": "The crystal is relaxed with density functional theory in a plane-wave PAW code, using PBE, a GGA functional, with spin. DFT starts from a learned potential's guess (PET-MAD or PET-OMat) where that lies near the starting structure, and from the starting structure too where the guess goes far. A few collinear magnetic orders are tried wherever a moment survives, and the relaxation keeps the starting symmetry unless such an order lowers it. All this is at 0 K, for perfectly ordered crystals, without zero-point energy, spin–orbit coupling, a Hubbard U or long-range dispersion forces."}, "values": {"volume_Å3_per_atom": 11.0, "density_g_per_cm3": 2.66, "formation_energy_eV_per_atom": -2.281, "band_gap_eV": 7.26, "least_direct_gap_eV": 7.41, "magnetic_order": "none"}, "structure": {"cell": {"a": 4.435, "c": 6.708}, "sites": [["B", "2a", 0, 0, 0], ["P", "2c", 0, 0.5, 0.25], ["O", "8g", 0.1327, 0.2411, 0.1231]], "relaxed_in": "PBE", "starting_structure": "a measured one from the Crystallography Open Database", "before_relaxation": {"space_group": "I-4", "cell": {"a": 4.332, "c": 6.64}, "sites": [["B", "2a", 0, 0, 0], ["P", "2c", 0, 0.5, 0.25], ["O", "8g", 0.138, 0.24, 0.119]]}}, "measured": ["Measured at an unlisted temperature: a = 4.332 Å and c = 6.640 Å (Zeitschrift für Physikalische Chemie, Abteilung B: Chemie der Elementarprozesse, Aufbau der Materie 24, 215, 1934; COD 1010299). Cells that old were often given in kX units, and so may be 0.2% too short. The relaxed volume is 5.9% larger. In the measured cell, the relaxed fractional coordinates put every atom within 0.04 Å of its measured place."], "notes_on_the_results": {"notes": ["Relaxed BPO₄: space group I-4, 6 atoms in the primitive cell, 11.00 Å³ per atom, 2.66 g/cm³", "Neighbours: B has 4 O at 1.47 Å. P has 4 O at 1.55 Å. O has 1 B at 1.47 Å and 1 P at 1.55 Å (B–O–P 134°).", "Formation energy: −2.281 eV per atom, from α-rhombohedral B (space group R-3m), black P (space group Cmce; measured enthalpies usually start from red P or else from white P, which lies higher) and O₂ molecules.", "Magnetism: no moments survive from a start with parallel spins.", "Band gap (PBE): 7.26 eV, indirect, from the zone-boundary point k = (0, 0, 1) to Γ. The least direct gap is 7.41 eV, at Γ. Here k is in the reciprocal axes of the conventional cell."]}, "run_times": {"this_calculation": ["PBE single point, 2 runs (6 atoms): 4 s (576 k-points) and 5 s (144 k-points, spin-polarised) on 4 vCPUs (AMD EPYC).", "PBE relaxation (6 atoms, 144 k-points, 7 steps): 5 s on 4 vCPUs (AMD EPYC).", "PBE single point with band energies, 2 runs (6 atoms, 5×5×5 k-mesh): 1 s (bands at 16 k-points) and 3 s (bands at 126 k-points) on 4 vCPUs (AMD EPYC).", "Together these used 72 vCPU-seconds."]}}